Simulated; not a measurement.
{"formula": "BaGeTeO6", "space_group": "P-31c", "property": "Seebeck coefficient against doping and temperature", "of": {"carriers": "holes"}, "method": {"name": "Boltzmann equation at a constant relaxation time, on HSE06's bands with spin–orbit coupling, as our own script fitted them to its levels and r²SCAN's", "program": "The DFT code and BoltzTraP2 26.3.1", "known_error": "In our only tests with gaps over 1 eV in r²SCAN, on three oxides and TiCoSb, whose gaps reach 2.2 eV, it fell short of all 14 measured coefficients, typically by a third."}, "notes": ["BoltzTraP2 interpolated the bands from 53 k-points that symmetry leaves distinct, and misses further points near the edges by about 4 meV.", "Each mass is that of one parabolic band with as many holes and the same conductivity or Seebeck coefficient.", "The values without an axis are for grains of all orientations side by side.", "While one sign of carrier conducts, the coefficient depends on how the relaxation time changes with energy, and not on its length. The second set of values has scattering in proportion to the density of states, which in doped crystals missed measurements by more, nearly always falling short, and sometimes had the wrong sign.", "Doping only moves the Fermi level in the static crystal's bands, which is crude at 10²¹ per cm³. Phonon drag and polarons are left out, and whether the crystal can be so doped or so heated isn't calculated.", "The remaining notes are on the crystal's structure and ground state.", "The gap in r²SCAN is typically 20 to 30% too narrow, by our tests."], "caution": "Some of these results are doubtful; see the notes after them.", "values": {"net_doping_per_cm3": [1e+18, 1e+19, 1e+20, 1e+21], "seebeck_coefficient_microvolt_per_K": {"300 K": [770, 571, 373, 179], "600 K": [831, 633, 435, 237], "900 K": [869, 671, 473, 275]}, "seebeck_coefficient_with_scattering_by_density_of_states_microvolt_per_K": {"300 K": [730, 532, 335, 143], "600 K": [802, 604, 406, 208], "900 K": [848, 650, 451, 254]}, "seebeck_coefficient_by_axis_microvolt_per_K": {"a": {"300 K": [760, 561, 363, 165], "600 K": [820, 622, 424, 226], "900 K": [863, 665, 467, 269]}, "c": {"300 K": [803, 605, 408, 220], "600 K": [857, 658, 460, 261], "900 K": [881, 683, 485, 285]}}, "conductivity_over_relaxation_time_1e18_per_ohm_m_s": {"300 K": [0.0064, 0.064, 0.63, 5.7], "600 K": [0.0037, 0.037, 0.37, 3.4], "900 K": [0.0025, 0.025, 0.25, 2.4]}, "conductivity_over_relaxation_time_by_axis_1e18_per_ohm_m_s": {"a": {"300 K": [0.0074, 0.074, 0.73, 6.4], "600 K": [0.0039, 0.039, 0.38, 3.5], "900 K": [0.0025, 0.025, 0.25, 2.4]}, "c": {"300 K": [0.0044, 0.044, 0.44, 4.2], "600 K": [0.0033, 0.033, 0.33, 3.2], "900 K": [0.0025, 0.025, 0.25, 2.4]}}, "fermi_level_below_the_valence_band_top_eV": {"300 K": [-0.18, -0.12, -0.06, 0.01], "600 K": [-0.42, -0.3, -0.18, -0.05], "900 K": [-0.67, -0.49, -0.31, -0.13]}, "conductivity_mass_in_electron_masses": {"300 K": [4.4, 4.4, 4.5, 5.0], "600 K": [7.6, 7.6, 7.7, 8.2], "900 K": [11, 11, 11, 12]}, "seebeck_mass_in_electron_masses": {"300 K": [8.5, 8.5, 8.4, 8.0], "600 K": [6.8, 6.8, 6.8, 6.6], "900 K": [6.1, 6.1, 6.1, 6.0]}, "highest_power_factor_over_relaxation_time_1e10_W_per_m_K2_s": {"300 K": 18, "600 K": 19, "900 K": 18}, "doping_at_that_power_factor_per_cm3": {"300 K": 9e+20, "600 K": 1e+21, "900 K": 1e+21}, "seebeck_coefficient_at_that_power_factor_microvolt_per_K": {"300 K": 185, "600 K": 237, "900 K": 275}, "gap_of_these_bands_eV": 5.04}, "structure": {"cell": {"a": 5.11, "c": 11.698}, "sites": [["Ba", "2b", 0, 0, 0], ["Ge", "2c", "1/3", "2/3", 0.25], ["Te", "2d", "2/3", "1/3", 0.25], ["O", "12i", 0.0039, 0.3886, 0.1572]], "relaxed_in": "r²SCAN", "starting_structure": "a calculated one from the Alexandria database"}, "ground_state": {"method": "r²SCAN", "program": "dft", "energy_above_hull_meV_per_atom": 0, "magnetic_order": "none"}, "notes_on_the_results": {"notes": ["The bands are r²SCAN's, corrected by a fit to HSE06's own levels at 38 k-points. Near the edges the fit misses a point that is left out of it by about 5 meV, on average.", "The bands have a gap of 5.04 eV, against a gap of 3.96 eV in r²SCAN with spin–orbit coupling.", "Within 0.3 eV of their top, the valence bands have maxima at a point near k = (0.15, 0.14, 0.28) (one valley), at a point near k = (0.38, −0.19, 0.39) (one valley, 0.06 eV lower), at a point near k = (0.33, 0.33, 0.17) (2 valleys, 0.07 eV lower), at a point near k = (0.3, −0.14, 0.36) (6 valleys, 0.15 eV lower) and further off at other points. Here k is in the reciprocal axes of the conventional cell. Valleys with a barrier of under 15 meV between them count as one.", "The highest power factor is sought among the dopings of 10¹⁷ to 10²¹ per cm³ that give the coefficient the carriers' own sign, and leave the Fermi level within 0.5 eV of the gap. At 600 and 900 K it is still rising at one of those limits."]}, "run_times": {"this_property": ["r²SCAN+SOC single point with band energies, 3 runs (18 atoms, 48 k-points): from 16 s (bands at 8 k-points) to 40 s (bands at 58 k-points) on 16 vCPUs (Intel Xeon), summing to 77 s.", "Gaussian-process model of a hybrid's correction to the bands, 3 runs: 1 to 2 s each on 4 vCPUs (AMD EPYC), summing to 4 s.", "HSE06+SOC single point with band energies, 4 runs (18 atoms, 32 k-points, light settings): from 88 s (bands at 6 k-points) to 3.0 min (bands at 9 k-points) on 32 vCPUs (Intel Xeon), summing to 9.7 min.", "BoltzTraP2, band interpolation and Boltzmann transport (18 atoms, 20 bands, 53 irreducible k-points): 6 s on 4 vCPUs (AMD EPYC).", "BoltzTraP2, band interpolation and search for valleys (18 atoms, 20 bands, 53 irreducible k-points): 2 s on 4 vCPUs (AMD EPYC).", "Together these used 5.5 vCPU-hours."]}}